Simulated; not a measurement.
{"formula": "Ho2HfS5", "space_group": "Pnma", "property": "lattice thermal conductivity", "of": {"temperature_K": 300}, "method": {"name": "the phonons' Boltzmann equation with three-phonon, four-phonon and isotope scattering, and wave-like tunnelling between branches, on forces from r²SCAN", "program": "Our DFT code, phono3py 4.13 and FourPhonon 1.3, with our own scripts for the force constants", "known_error": "In our test of r²SCAN near 300 K on 44 crystals that are bonded in three dimensions, it lay typically 13% above single crystals' measured values and 50% above polycrystals', and one in ten was off by a factor of 2."}, "notes": ["The crystal is taken as perfectly ordered, and any mixing of its elements on one kind of site, as in a solid solution, would usually lower the conductivity, and greatly if their masses differ widely.", "The conductivity is a mean over directions, for the perfect lattice as it is at 0 K, whether or not that survives to this temperature.", "The force constants were fitted to the forces in 46 randomly displaced supercells, with Born charges found by perturbation theory in our DFT code with r²SCAN.", "The strongest bonds set the cubic forces' share, which says little of a loosely held atom.", "The carriers' medians are weighted by the heat that each mode carries, and that of the free path needn't be the product of the other two. These medians follow whichever modes still carry the heat, so more scattering can raise them.", "Branches are counted from the lowest at each wavevector.", "The phonons' mesh has 245 wavevectors, and a listed mode's share of the heat is that of all its equivalent wavevectors together. The modes nearest Γ also stand for the longer waves that the mesh misses, so their shares, and those of the lowest frequencies, depend on the mesh.", "Tunnelling between branches is in the conductivity, and is left out of the shares of the heat and of the medians.", "The 4f levels of Ho, which scatter phonons and hold heat in a real crystal, are left out.", "Wavevectors q are in the reciprocal axes of the conventional cell.", "Our tests of these vibrations against measurement had no crystal with a partly filled 4f shell in the core.", "The values leave out spin–orbit coupling.", "The remaining notes are on the crystal's structure and ground state.", "Ho is calculated as trivalent, with its 4f electrons held in the core, so their moment and levels are left out. Its PAW file is pslibrary's, regenerated with an added f projector that was set by agreement with VASP.", "The gap in r²SCAN is typically 20 to 30% too narrow, by our tests.", "The ground state's values with spin–orbit coupling are our DFT code's without it, plus the changes that VASP finds in r²SCAN, since our DFT code can't add it with our PAW files that hold 4f electrons in the core."], "values": {"conductivity_W_per_m_K": 3.1, "conductivity_by_axis_W_per_m_K": {"a": 2.6, "b": 3.4, "c": 3.3}, "isotopically_pure_conductivity_W_per_m_K": 3.1, "conductivity_in_100_nm_grains_W_per_m_K": 2.0, "conductivity_by_axis_within_one_100_nm_grain_W_per_m_K": {"a": 1.6, "b": 2.2, "c": 2.3}, "frequency_below_which_heat_is_carried_in_100_nm_grains_cm-1": {"50%": 53, "90%": 129}, "percent_of_heat_by_the_lowest_three_branches_in_100_nm_grains": 58, "lattice_thermal_diffusivity_mm2_per_s": 1.6, "isochoric_heat_capacity_MJ_per_m3_K": 1.9, "heat_carriers": {"median_free_path_nm": 44, "median_speed_km_per_s": 2.4, "median_lifetime_ps": 17, "percent_of_heat_capacity_that_carries_half_the_heat": 0.55}, "frequency_below_which_heat_is_carried_cm-1": {"50%": 41, "90%": 106}, "percent_of_heat_by_frequency_cm-1": {"0 to 20": 10, "20 to 40": 35, "40 to 60": 27, "60 to 80": 11, "80 to 100": 5, "100 to 120": 4, "120 to 140": 2, "140 to 160": 1, "over 160": 5}, "percent_of_heat_by_branch": {"1": 24, "2": 23, "3": 25, "4": 3, "5": 3, "6": 1, "7 to 96": 21}, "modes_that_carry_the_most_heat": [{"branch": 3, "at": "q = (0, 1/7, 0)", "equivalent_wavevectors": 2, "frequency_cm-1": 31, "speed_km_per_s": 4.9, "lifetime_ps": 60, "percent_of_heat": 5.0}, {"branch": 3, "at": "q = (1/5, 0, 0)", "equivalent_wavevectors": 2, "frequency_cm-1": 26, "speed_km_per_s": 4.2, "lifetime_ps": 57, "percent_of_heat": 3.2}, {"branch": 3, "at": "q = (0, 0, 1/7)", "equivalent_wavevectors": 2, "frequency_cm-1": 31, "speed_km_per_s": 4.6, "lifetime_ps": 37, "percent_of_heat": 2.9}, {"branch": 3, "at": "q = (1/5, 1/7, 0)", "equivalent_wavevectors": 4, "frequency_cm-1": 41, "speed_km_per_s": 4.6, "lifetime_ps": 23, "percent_of_heat": 2.7}, {"branch": 3, "at": "q = (1/5, 0, 1/7)", "equivalent_wavevectors": 4, "frequency_cm-1": 40, "speed_km_per_s": 4.1, "lifetime_ps": 25, "percent_of_heat": 2.6}, {"branch": 2, "at": "q = (1/5, 0, 0)", "equivalent_wavevectors": 2, "frequency_cm-1": 16, "speed_km_per_s": 2.8, "lifetime_ps": 100, "percent_of_heat": 2.4}, {"branch": 2, "at": "q = (1/5, 1/7, 1/7)", "equivalent_wavevectors": 8, "frequency_cm-1": 29, "speed_km_per_s": 2.6, "lifetime_ps": 34, "percent_of_heat": 2.4}, {"branch": 3, "at": "q = (0, 1/7, 1/7)", "equivalent_wavevectors": 4, "frequency_cm-1": 44, "speed_km_per_s": 4.5, "lifetime_ps": 19, "percent_of_heat": 2.4}], "heat_capacity_weighted_anharmonic_linewidth_percent_of_frequency": 1.9, "cubic_forces_at_classical_thermal_displacements_percent_of_harmonic": 15, "four_phonon_percent_of_heat_carrying_phonons_scattering": 4, "tunnelling_percent_of_conductivity": 9}, "structure": {"cell": {"a": 11.51, "b": 7.686, "c": 7.224}, "sites": [["Ho", "8d", 0.179, 0.0028, 0.0204], ["Hf", "4c", 0.4949, 0.25, 0.0754], ["S", "4c", 0.2076, 0.25, 0.3092], ["S", "4c", 0.319, 0.25, 0.8311], ["S", "4c", 0.4968, 0.25, 0.448], ["S", "8d", 0.0947, 0.0359, 0.6601]], "relaxed_in": "r²SCAN", "starting_structure": "a calculated one from the Materials Project"}, "ground_state": {"method": "r²SCAN", "program": "our DFT code", "energy_above_hull_meV_per_atom": 15, "magnetic_order_without_4f_moments": "none"}, "notes_on_the_results": {"notes": ["The conductivity would be 4% higher without four-phonon scattering, and unchanged in the relaxation-time approximation.", "Our own correction for the longest sound waves, which phono3py's mesh samples poorly, gives 15% of the conductivity.", "The grains' walls are taken to scatter every phonon. The conductivity in grains includes 0.27 W/(m K) of tunnelling, which was calculated again with the walls' scattering added to the modes' widths. The values by axis within one grain include tunnelling.", "Tunnelling isn't calculated again for the mean values without four-phonon scattering and with one isotope of each element, but is held at 0.27 W/(m K).", "By the fitted force constants, the lowest optical mode at Γ is 60 cm⁻¹, with 85% of its kinetic energy on Ho and 11% on S; and the lowest mode of the waves that double the cell, at q = (1/2, 0, 0), is 37 cm⁻¹, moving the atoms mostly along b, with 55% of its kinetic energy on Ho, 25% on Hf and 20% on S. Under 40 cm⁻¹ the fit can be off by tens of cm⁻¹, and can hide a weak instability. A mode can be low because its atoms are heavy, so these shares needn't show which atom is held most loosely.", "A separate calculation of its harmonic spectrum, by frozen waves, found no imaginary mode at its own wavevectors."]}, "run_times": {"this_property": ["Drawing of randomly displaced supercells: 3 s on 4 vCPUs (Intel Xeon).", "Our DFT code, r²SCAN single point, 50 runs: from 21 s (96 atoms, 4 k-points) to 1.7 min (160 atoms, 6 k-points) on 16 vCPUs, summing to 39 min.", "Our DFT code, r²SCAN DFPT permittivity and Born charges with their ground state (32 atoms, 24 k-points, 144-point k-mesh for the field's response in a reduced basis): 8.3 min on 16 vCPUs (AMD EPYC).", "phono3py and FourPhonon, phonon Boltzmann transport with three-phonon scattering and randomly sampled four-phonon processes, after a fit of force constants to given forces (32 atoms, 245 three-phonon q-points): 10 min on 16 vCPUs (AMD EPYC).", "Together these used 15 vCPU-hours."]}}